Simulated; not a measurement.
{"formula": "NbVW2S8", "space_group": "Pmm2", "property": "relaxed structure and formation energy", "method": {"name": "r²SCAN+rVV10", "program": "our DFT code", "known_error": "On layered crystals in our tests, it missed measured formation enthalpies by 0.08 eV per atom and volumes by 1.9% on average. Its competing phases and elements may have used any of our builds. Put on one zero, their energies agreed within 0.13 meV per atom in nine of ten, but about one magnetic run in fifty ended in another state."}, "notes": ["A learned potential took the relaxation's first steps, and DFT finished it. No distortion of lower symmetry was looked for, except any that an order of spins or orbitals brings, so the crystal may be unstable against one.", "The values with spin–orbit coupling rest on a further run, with no atom moved and the spins started along c. All the others leave it out. In our tests on six compounds, our DFT code and VASP differed by 0.01 eV per atom on average in the coupling's effect on the formation energy.", "The hull is built from a list of measured and predicted phases of these elements, in the same method. Most of those were relaxed by a learned potential and then loosely by DFT, which in a few left the potential's cell as it was.", "In our tests the cohesive energies of 22 transition metals missed by 0.4 eV per atom on average, and a compound carries its elements' errors in proportion.", "The states at the Fermi level are averaged over about 0.1 eV.", "A label such as W1 counts that element's sites, in the structure's order.", "The formation energy is relative to bcc Nb, bcc V, bcc W and orthorhombic S₈.", "Our list of phases has no other structure of this formula, so none was compared.", "Without a U, r²SCAN+rVV10 can turn an insulating sulfide or selenide with moments into a metal, as r²SCAN did GaV₄S₈ in our tests, though most such metals had no gap in HSE06 either.", "r²SCAN+rVV10 can give a metal moments that are too large, or that the real one lacks, and can choose the wrong order."], "structure": {"cell": {"a": 3.211, "b": 12.253, "c": 5.59}, "sites": [["Nb", "1a", 0, 0, 0], ["V", "1b", 0, 0.5, 0.3489], ["W", "1c", 0.5, 0, 0.5123], ["W", "1d", 0.5, 0.5, 0.8325], ["S", "2g", 0, 0.1256, 0.3445], ["S", "2g", 0, 0.3776, 0.0108], ["S", "2h", 0.5, 0.1297, 0.8347], ["S", "2h", 0.5, 0.377, 0.5011]], "relaxed_in": "r²SCAN+rVV10", "before_relaxation": {"source": "a calculated one, made by putting other elements into a structure from the Materials Project or the Crystallography Open Database and relaxing it with the learned potential PET-OMat", "space_group": "Pmm2", "cell": {"a": 3.215, "b": 13.591, "c": 5.617}, "sites": [["Nb", "1a", 0, 0, 0], ["V", "1b", 0, 0.5, 0.3381], ["W", "1c", 0.5, 0, 0.5059], ["W", "1d", 0.5, 0.5, 0.8342], ["S", "2g", 0, 0.1148, 0.3415], ["S", "2g", 0, 0.388, 0.0072], ["S", "2h", 0.5, 0.1176, 0.8284], ["S", "2h", 0.5, 0.3897, 0.4977]]}}, "values": {"formation_energy_eV_per_atom": -1.0, "energy_above_hull_meV_per_atom": 43, "cohesive_energy_eV_per_atom": 5.43, "band_gap_eV": 0.0, "states_at_fermi_level_per_eV_per_atom": 0.28, "unenhanced_sommerfeld_coefficient_mJ_per_K2_per_mol_of_atoms": 0.67, "density_g_per_cm3": 5.8, "volume_Å3_per_atom": 18.33, "magnetic_order": "antiferromagnetic", "kind_of_order_is_decided_in_this_method": true, "net_moment_μB_per_formula_unit": 0.0, "formation_energy_with_spin_orbit_eV_per_atom": -0.99, "band_gap_with_spin_orbit_eV": 0.0, "states_at_fermi_level_with_spin_orbit_per_eV_per_atom": 0.3, "dimensions_of_bonding": 2, "is_polar": true, "nearest_neighbours_Å": {"V–S": 2.36, "W–S": 2.39, "Nb–S": 2.44}, "neighbours": {"Nb": "6 S (4 at 2.44 and 2 at 2.47 Å), 4 W (2 at 3.16 and 2 at 3.28 Å) and 2 Nb at 3.21 Å [NbS₆ trigonal prism]", "V": "6 S (4 at 2.36 and 2 at 2.41 Å), 4 W (2 at 3.14 and 2 at 3.30 Å) and 2 V at 3.21 Å [VS₆ trigonal prism]", "W1": "6 S (2 at 2.40 and 4 at 2.41 Å), 4 Nb (2 at 3.16 and 2 at 3.28 Å) and 2 W at 3.21 Å [WS₆ trigonal prism]", "W2": "6 S (2 at 2.39 and 4 at 2.41 Å), 4 V (2 at 3.14 and 2 at 3.30 Å) and 2 W at 3.21 Å [WS₆ trigonal prism]", "S1": "2 W at 2.41 Å and 1 Nb at 2.47 Å", "S2": "1 V at 2.41 Å and 2 W at 2.41 Å", "S3": "1 W at 2.40 Å and 2 Nb at 2.44 Å", "S4": "2 V at 2.36 Å and 1 W at 2.39 Å"}, "lowest_mixture_of_other_formulas": [{"formula": "WS2", "space_group": "P6_3/mmc", "share_of_atoms": 0.5, "formation_energy_eV_per_atom": -0.916, "structure_is_from": "the Materials Project"}, {"formula": "NbVS5", "space_group": "P2_1/m", "share_of_atoms": 0.259, "formation_energy_eV_per_atom": -1.025, "structure_is_by_analogy": true}, {"formula": "Nb4VS8", "space_group": "P6_3/mmc", "share_of_atoms": 0.15, "formation_energy_eV_per_atom": -1.393, "structure_is_from": "the Materials Project"}, {"formula": "V5S8", "space_group": "C2/m", "share_of_atoms": 0.09, "formation_energy_eV_per_atom": -1.218, "structure_is_from": "the Materials Project"}], "energy_above_that_mixture_meV_per_atom": 43}, "notes_on_the_results": {"notes": ["Through its 6 S, Nb shares edges with 2 Nb and 4 W. Through its 6 S, V shares edges with 2 V and 4 W. Through its 6 S, W1 shares edges with 4 Nb and 2 W. Through its 6 S, W2 shares edges with 4 V and 2 W.", "The strongest bonds, judged by their lengths, form layers, and the shortest contact between those is S–S at 3.56 Å."]}, "run_times": {"relaxation_and_ground_state": ["Our DFT code, r²SCAN+rVV10 single point, 2 runs (12 atoms): 28 s (40 k-points, spin-polarised) and 32 s (160 k-points, light settings) on 4 vCPUs (Intel Xeon).", "Our DFT code, r²SCAN+rVV10 single point, 17 runs (spin-polarised, light settings): from 6 s (12 atoms, 128 k-points) to 2.0 min (48 atoms, 40 k-points) on 16 vCPUs, summing to 9.8 min.", "Our DFT code, r²SCAN+rVV10 relaxation, 5 runs (spin-polarised): from 25 s (12 atoms, 396 k-points, 5 steps) to 1.9 min (24 atoms, 108 k-points, 8 steps) on 16 vCPUs, summing to 4.8 min.", "Our DFT code, r²SCAN+rVV10 single point, 3 runs (24 atoms, spin-polarised, light settings): from 44 s to 1.9 min (both of those: 80 k-points) on 16 vCPUs, summing to 4.0 min.", "Our DFT code, r²SCAN+rVV10 single point with band energies (24 atoms, 198 k-points, bands at 129 k-points, spin-polarised): 2.8 min on 16 vCPUs (Intel Xeon).", "Our DFT code, r²SCAN+rVV10 single point with density of states (24 atoms, 48 k-points, 384-point k-mesh for the density of states, spin-polarised): 69 s on 16 vCPUs (Intel Xeon).", "Our DFT code, r²SCAN+rVV10+SOC single point with density of states (24 atoms, 48 k-points, 384-point k-mesh for the density of states): 66 s on 16 vCPUs (AMD EPYC).", "Together these used 6.4 vCPU-hours."]}}